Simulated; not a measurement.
{"formula": "InAl3As4", "space_group": "P-43m", "property": "a dopant's or impurity's charge states, levels and formation energy", "of": {"defect": "Ru on Al's site"}, "series": ["Guests on Al's site in InAl3As4 (P-43m)", "Ru on Al's site in different crystals"], "results": {"r²SCAN": {"method": {"name": "r²SCAN supercell at one k-point, searched from several starting structures in PBEsol, corrected for its size, and set against HSE06's band edges, with the energies of the states that are stable or nearly so from a larger supercell of 96 atoms", "program": "VASP 6.6.1 for the supercells and the alignment of the band edges, and our DFT code for the host's permittivities, gap in HSE06 and competing phases, with our own scripts for the search, the relaxations and the size correction", "known_error": "As it's run here, against 33 measured levels of 4d and 5d metals on a site (21 in Si or Ge), this method was 0.18 eV off on average, or 14% of the gap (35% at worst), and mostly too high, where guessing mid-gap is 26% off. Any that it didn't find in the gap (5) count as at its edge. That passed our mark. The tests of the method as it's run here weren't blind: the calculation, and our rules for which values count, were refined after results on those cases had been seen, though nothing was fitted to them. Formation energies were checked only for 8 interstitial 3d metals in Si, and were 0.43 eV (16%) from measured ones on average, and mostly too low.", "formation_energies": "They are VASP's, all shifted by under 0.01 eV, which is our DFT code's difference from it on single points at a charge of 0, each with its own elements. That is because VASP's PAW files here are lighter."}, "values": {"host_band_gap_in_HSE06_eV": 2.15, "stable_charges": [1, 0, -1, -2], "transition_levels": [{"charges": "+1/0", "above_valence_band_eV": 0.83, "below_conduction_band_eV": 1.32}, {"charges": "0/-1", "above_valence_band_eV": 1.51, "below_conduction_band_eV": 0.64}, {"charges": "-1/-2", "above_valence_band_eV": 1.94, "below_conduction_band_eV": 0.22}], "formation_energy_with_fermi_level_at_valence_band_top_eV": {"+3": 2.46, "+2": 1.85, "+1": 1.75, "0": 2.59, "-1": 4.1, "-2": 6.04, "-3": 8.87}, "formation_energy_with_fermi_level_in_mid_gap_eV": 2.59, "growth_for_these_energies": {"favours_the_defect": "most", "chemical_potentials_from_elements_at_0_K_eV": {"Ru": -0.6, "Al": -0.88}, "in_equilibrium_with": ["the phases into which the crystal would decompose, in its place", "solid RuAs₂ from the Materials Project", "solid AlAs from the Materials Project", "solid Ru₂Al₃ from the Materials Project"]}, "unpaired_electrons": {"+1": 0, "0": 1, "-1": null, "-2": 3}, "capture_of_a_carrier": {"charge_before": 1, "captures": "electron", "zero_phonon_line_eV": 1.32, "relaxation_energy_eV": 0.16, "mean_phonon_energy_meV": 28, "huang_rhys_factor": 5.8, "classical_barrier_to_nonradiative_capture_eV": 2.04, "emission_peak_if_radiative_eV": 1.15, "emission_width_at_300_K_eV": 0.23}}, "bader_charges": {"method": "Bader's partition of r²SCAN's density in our DFT code, on VASP's structures and spins, in units of e. They are usually much smaller than formal charges.", "by_the_cell's_charge": {"+1": {"guest": 0.17, "atom_that_it_replaces": 2.09, "nearest_neighbours": [{"element": "As", "count": 4, "mean_charge": -1.16, "in_the_perfect_crystal": -1.78}]}, "0": {"guest": 0.17, "atom_that_it_replaces": 2.09, "nearest_neighbours": [{"element": "As", "count": 4, "mean_charge": -1.26, "in_the_perfect_crystal": -1.78}]}, "−1": {"guest": 0.14, "atom_that_it_replaces": 2.09, "nearest_neighbours": [{"element": "As", "count": 4, "mean_charge": -1.37, "in_the_perfect_crystal": -1.78}]}, "−2": {"guest": 0.08, "atom_that_it_replaces": 2.09, "nearest_neighbours": [{"element": "As", "count": 4, "mean_charge": -1.45, "in_the_perfect_crystal": -1.78}]}}}, "second_code": {"method": "Our DFT code repeated the stable states in r²SCAN as single points on VASP's structures and spins, with its own PAW files and its own energies of the elements. It then searched each for a lower electronic state, with the spin free and the atoms held. The structures, the band edges, any change in a larger supercell and any hydrogen-like estimate are taken from the first calculation, so those aren't checked.", "levels_above_valence_band": {"(+1/0)": {"VASP_eV": 0.83, "dft_eV": 0.83, "difference_as_percent_of_the_gap": -0.3}, "(0/−1)": {"VASP_eV": 1.51, "dft_eV": 1.5, "difference_as_percent_of_the_gap": -0.5}, "(−1/−2)": {"VASP_eV": 1.94, "dft_eV": 1.92, "difference_as_percent_of_the_gap": -0.6}}, "formation_energy_from_the_elements_in_mid_gap": {"VASP_eV": 2.86, "dft_eV": 2.86, "difference_as_percent": 0.0}, "search_by_charge": {"+1": "It found no state more than 0.05 eV lower.", "0": "It found no state more than 0.05 eV lower.", "−1": "It found no state more than 0.05 eV lower.", "−2": "It found no state more than 0.05 eV lower."}}, "g0w0": {"method": "Our DFT code ran G₀W₀ from r²SCAN, without spin–orbit coupling, on the host's own cell, with a k-mesh of 3×3×3, and on the defect's closed shells, with the supercell's 48 sites and one k-point. A closed shell's quasiparticle gives the level with the atoms held, and our own code corrects that for the cell's size, taking its charge as a point. VASP's energy of the relaxation that follows is added where an electron leaves, and subtracted where one arrives. A level that takes several electrons at once is the mean of its steps. These levels weren't converged in the cell's size or checked against measurements, and a d or f level can depend strongly on the functional from which G₀W₀ starts.", "host's_gap_eV": 2.34, "levels": {"(+1/0)": {"r²SCAN's_level_as_percent_of_HSE06's_gap": 39, "G₀W₀'s_level_above_its_valence_band_eV": 0.94, "as_percent_of_its_gap": 40, "steps": [{"from_charge": 1, "to_charge": 0, "G₀W₀'s_level_with_the_atoms_held_eV": 1.02, "r²SCAN's_relaxation_energy_eV": 0.16, "change_in_a_larger_supercell_eV": 0.07}]}}}}, "HSE06": {"method": {"name": "HSE06 supercell at one k-point, with the atoms relaxed from where r²SCAN left them after a search in PBEsol, and corrected for its size, with r²SCAN's changes of energy in a larger supercell of 96 atoms", "program": "Our DFT code, after the semilocal runs in VASP 6.6.1, with our own scripts for the search, the relaxations and the size correction", "known_error": "As it's run here, against 33 measured levels of 4d and 5d metals on a site (21 in Si or Ge), this method was 0.12 eV off on average, or 10% of the gap (32% at worst), and mostly too high, where guessing mid-gap is 26% off. Any that it didn't find in the gap (6) count as at its edge. That passed our mark. The tests of the method as it's run here weren't blind: the calculation, and our rules for which values count, were refined after results on those cases had been seen, though nothing was fitted to them."}, "values": {"host_band_gap_eV": 2.15, "stable_charges": [1, 0, -1, -2], "transition_levels": [{"charges": "+1/0", "above_valence_band_eV": 0.69, "below_conduction_band_eV": 1.46}, {"charges": "0/-1", "above_valence_band_eV": 1.4, "below_conduction_band_eV": 0.75}, {"charges": "-1/-2", "above_valence_band_eV": 1.86, "below_conduction_band_eV": 0.29}], "capture_of_a_carrier": {"charge_before": -1, "captures": "hole", "zero_phonon_line_eV": 1.4, "relaxation_energy_eV": 0.2, "mean_phonon_energy_meV": 27, "huang_rhys_factor": 7.5, "classical_barrier_to_nonradiative_capture_eV": 1.8, "emission_peak_if_radiative_eV": 1.2, "emission_width_at_300_K_eV": 0.25}}}, "DD-RSH-CAM": {"method": {"name": "DD-RSH-CAM supercell at one k-point, with the atoms relaxed from where r²SCAN left them after a search in PBEsol, and corrected for its size, with r²SCAN's changes of energy in a larger supercell of 96 atoms", "program": "Our DFT code, after the semilocal runs in VASP 6.6.1, with our own scripts for the search, the relaxations and the size correction", "known_error": "As it's run here, against 31 measured levels of 4d and 5d metals on a site (21 in Si or Ge), this method was 0.17 eV off on average, or 13% of the gap (32% at worst), and mostly too high, where guessing mid-gap is 25% off. Any that it didn't find in the gap (6) count as at its edge. That passed our mark. It gave no value for 2 more. The tests of the method as it's run here weren't blind: the calculation, and our rules for which values count, were refined after results on those cases had been seen, though nothing was fitted to them."}, "values": {"host_band_gap_eV": 2.26, "stable_charges": [1, 0, -1, -2], "transition_levels": [{"charges": "+1/0", "above_valence_band_eV": 0.66, "below_conduction_band_eV": 1.6}, {"charges": "0/-1", "above_valence_band_eV": 1.35, "below_conduction_band_eV": 0.91}, {"charges": "-1/-2", "above_valence_band_eV": 1.8, "below_conduction_band_eV": 0.45}], "capture_of_a_carrier": {"charge_before": -1, "captures": "hole", "zero_phonon_line_eV": 1.35, "relaxation_energy_eV": 0.22, "mean_phonon_energy_meV": 26, "huang_rhys_factor": 8.6, "classical_barrier_to_nonradiative_capture_eV": 1.44, "emission_peak_if_radiative_eV": 1.13, "emission_width_at_300_K_eV": 0.26}}}}, "agreement": "The functionals r²SCAN, HSE06 and DD-RSH-CAM agree that this defect can turn positive (a donor level) or negative (an acceptor level), and that it is stable at a charge of +1, 0, −1 and −2. A level counts here however deep it is, and needn't dope the crystal. Of the levels that can be compared, (+1/0) differs most: r²SCAN, HSE06 and DD-RSH-CAM put it 39%, 32% and 29% of the way up their gaps, and differ by 10% of the gap. These results aren't independent: the hybrids start from r²SCAN's structures and spins, or from each other's, and try no other charge, and r²SCAN takes HSE06's band edges.", "formation_energy_from_the_elements_in_mid_gap": {"about": "The guest comes from its element at 0 K, and any atom that it replaces returns to its own, so no compound limits their chemical potentials. The Fermi level is in the middle of HSE06's gap, and each method has its own lowest charge there. The elements have r²SCAN's structures and magnetic orders in each method, but for weak moments and moves worth under 0.05 eV, and any change that r²SCAN found in a larger supercell is added in each. Unless it's noted otherwise, the r²SCAN and rev-vdW-DF2 values are VASP's, shifted by our DFT code's difference from it on single points in r²SCAN. The HSE06 value comes from the same code and supercells as its levels, with no dispersion forces. The rev-vdW-DF2 value comes from single points in VASP on r²SCAN's structures and spins, at each charge within 0.5 eV of the lowest in r²SCAN. HSE06's and rev-vdW-DF2's formation energies haven't been checked against measurements. HSE06's value rests on elemental Ru, and a hybrid is poorly suited to a metal with partly filled d bands.", "r²SCAN": {"program": "VASP, shifted towards our DFT code", "charge": 0, "energy_eV": 2.86}, "HSE06": {"program": "our DFT code", "charge": 0, "energy_eV": 2.57, "by_charge_with_fermi_level_at_valence_band_top_eV": {"+1": 1.88, "0": 2.57, "−1": 3.97, "−2": 5.83}}, "rev-vdW-DF2": {"program": "VASP, shifted towards our DFT code", "charge": 0, "energy_eV": 2.94}, "agreement": {"on_the_sign": "they agree", "spread_eV": 0.37, "spread_as_percent_of_the_mean_size": 13}}, "explaining_quantities": {"about": "These are for the first supercell, and the charges that came out stable, except those whose energy is only an estimate. Each functional relaxes from the last one's structure, and stops once it's predicted to gain under 8 meV more (16 in r²SCAN, after its first step), so distances may be a few hundredths of an Å off its own minimum, or still the last one's. One k-point can split bonds that should be equal, by as much as 6% for a soft centre in a narrow gap, and so a splitting of that size doesn't show a real distortion. A guest's move off its site may be false too. Orbitals are Kohn–Sham ones at the supercell's one k-point, which misses the band edges, and count from that functional's own valence-band top with no correction for the cell's charge, so they aren't transition levels. The nearest atoms needn't all be bonded.", "host_band_edges_on_r²SCAN's_structure_with_the_mean_potentials_aligned": {"r²SCAN": {"valence_band_top_eV": 0.0, "conduction_band_bottom_eV": 1.87}, "HSE06": {"valence_band_top_eV": -0.21, "conduction_band_bottom_eV": 1.94}}, "host_static_permittivity_in_r²SCAN_principal_values": [11.2, 11.2, 11.2], "r²SCAN": {"moments_and_shares": "within VASP's atomic spheres", "nearest_atoms_of_the_replaced_atom_Å": {"As": [2.47, 2.47, 2.47, 2.47]}, "by_charge": {"+1": {"nearest_atoms_Å": {"As": [2.39, 2.39, 2.4, 2.4]}, "guest_off_its_site_Å": 0.01, "largest_move_of_a_host_atom_Å": 0.08, "the_cell's_moment_μB": 0, "highest_filled_orbital": {"eV": -0.14, "percent_on_the_guest": 49}, "lowest_empty_orbital": {"eV": 0.79, "percent_on_the_guest": 59}}, "0": {"nearest_atoms_Å": {"As": [2.42, 2.42, 2.42, 2.42]}, "guest_off_its_site_Å": 0.04, "largest_move_of_a_host_atom_Å": 0.11, "the_cell's_moment_μB": 1, "moment_on_the_guest_μB": 0.66, "highest_filled_orbital": {"eV": 0.58, "percent_on_the_guest": 56}, "lowest_empty_orbital": {"eV": 1.25, "percent_on_the_guest": 57}}, "-1": {"is_settled": false, "nearest_atoms_Å": {"As": [2.44, 2.44, 2.44, 2.44]}, "guest_off_its_site_Å": 0.0, "largest_move_of_a_host_atom_Å": 0.11, "the_cell's_moment_μB": 2, "moment_on_the_guest_μB": 1.26, "highest_filled_orbital": {"eV": 1.05, "percent_on_the_guest": 56}, "lowest_empty_orbital": {"eV": 1.52, "percent_on_the_guest": 58}}, "-2": {"nearest_atoms_Å": {"As": [2.45, 2.45, 2.45, 2.46]}, "guest_off_its_site_Å": 0.02, "largest_move_of_a_host_atom_Å": 0.07, "the_cell's_moment_μB": 3, "moment_on_the_guest_μB": 1.83, "highest_filled_orbital": {"eV": 1.32, "percent_on_the_guest": 58}, "lowest_empty_orbital": {"eV": 2.13, "percent_on_the_guest": 61}}}}, "HSE06": {"moments_and_shares": "Hirshfeld's and Voronoi's, in our DFT code", "nearest_atoms_of_the_replaced_atom_Å": {"As": [2.47, 2.47, 2.47, 2.47]}, "by_charge": {"+1": {"nearest_atoms_Å": {"As": [2.38, 2.38, 2.38, 2.39]}, "guest_off_its_site_Å": 0.01, "largest_move_of_a_host_atom_Å": 0.1, "the_cell's_moment_μB": 0, "highest_filled_orbital": {"eV": -0.33, "percent_on_the_guest": 20}, "lowest_empty_orbital": {"eV": 1.18, "percent_on_the_guest": 38}}, "0": {"nearest_atoms_Å": {"As": [2.41, 2.41, 2.42, 2.42]}, "guest_off_its_site_Å": 0.04, "largest_move_of_a_host_atom_Å": 0.13, "the_cell's_moment_μB": 1, "moment_on_the_guest_μB": 0.71, "highest_filled_orbital": {"eV": 0.34, "percent_on_the_guest": 29}, "lowest_empty_orbital": {"eV": 1.65, "percent_on_the_guest": 36}}, "-1": {"nearest_atoms_Å": {"As": [2.44, 2.44, 2.44, 2.44]}, "guest_off_its_site_Å": 0.0, "largest_move_of_a_host_atom_Å": 0.12, "the_cell's_moment_μB": 2, "moment_on_the_guest_μB": 1.36, "highest_filled_orbital": {"eV": 0.84, "percent_on_the_guest": 32}, "lowest_empty_orbital": {"eV": 1.94, "percent_on_the_guest": 37}}, "-2": {"nearest_atoms_Å": {"As": [2.46, 2.47, 2.47, 2.47]}, "guest_off_its_site_Å": 0.01, "largest_move_of_a_host_atom_Å": 0.07, "the_cell's_moment_μB": 3, "moment_on_the_guest_μB": 1.99, "highest_filled_orbital": {"eV": 1.15, "percent_on_the_guest": 34}, "lowest_empty_orbital": {"eV": 2.58, "percent_on_the_guest": 14}}}}, "DD-RSH-CAM": {"moments_and_shares": "Hirshfeld's and Voronoi's, in our DFT code", "nearest_atoms_of_the_replaced_atom_Å": {"As": [2.47, 2.47, 2.47, 2.47]}, "by_charge": {"+1": {"nearest_atoms_Å": {"As": [2.37, 2.37, 2.38, 2.38]}, "guest_off_its_site_Å": 0.01, "largest_move_of_a_host_atom_Å": 0.1, "the_cell's_moment_μB": 0, "highest_filled_orbital": {"eV": -0.41, "percent_on_the_guest": 12}, "lowest_empty_orbital": {"eV": 1.35, "percent_on_the_guest": 37}}, "0": {"nearest_atoms_Å": {"As": [2.41, 2.41, 2.42, 2.42]}, "guest_off_its_site_Å": 0.04, "largest_move_of_a_host_atom_Å": 0.13, "the_cell's_moment_μB": 1, "moment_on_the_guest_μB": 0.86, "highest_filled_orbital": {"eV": 0.2, "percent_on_the_guest": 23}, "lowest_empty_orbital": {"eV": 1.74, "percent_on_the_guest": 34}}, "-1": {"nearest_atoms_Å": {"As": [2.45, 2.45, 2.45, 2.45]}, "guest_off_its_site_Å": 0.0, "largest_move_of_a_host_atom_Å": 0.12, "the_cell's_moment_μB": 2, "moment_on_the_guest_μB": 1.54, "highest_filled_orbital": {"eV": 0.69, "percent_on_the_guest": 26}, "lowest_empty_orbital": {"eV": 2.02, "percent_on_the_guest": 35}}, "-2": {"nearest_atoms_Å": {"As": [2.48, 2.48, 2.49, 2.49]}, "guest_off_its_site_Å": 0.01, "largest_move_of_a_host_atom_Å": 0.07, "the_cell's_moment_μB": 3, "moment_on_the_guest_μB": 2.18, "highest_filled_orbital": {"eV": 0.99, "percent_on_the_guest": 29}, "lowest_empty_orbital": {"eV": 2.72, "percent_on_the_guest": 6}}}}}, "structure": {"host": {"relaxed_in": "r²SCAN", "relaxed_by": "our DFT code", "cell": {"a": 5.781}, "sites": [["In", "1a", 0, 0, 0], ["Al", "3c", 0, 0.5, 0.5], ["As", "4e", 0.2605, 0.2605, 0.2605]], "starting_structure": "an ordered model of a disordered alloy, made by putting other elements into a structure from the Materials Project or the Crystallography Open Database and relaxing it with the learned potential PET-OMat"}, "defect_in_r²SCAN": {"supercell_vectors_Å": [[-5.781, -5.781, 5.781], [-5.781, 5.781, 5.781], [-5.781, 0.0, -11.561]], "the_16_nearest_atoms_from_the_guest_by_charge_Å": {"+1": [["As", 1.47, 1.34, 1.33], ["As", -1.46, 1.34, -1.34], ["As", 1.47, -1.33, -1.34], ["As", -1.47, -1.34, 1.34], ["In", 0.05, -2.88, 2.87], ["In", -0.03, -2.88, -2.89], ["Al", -2.89, -2.88, -0.05], ["In", -0.01, 2.89, 2.88], ["Al", 2.9, -2.88, 0.03], ["Al", -2.89, 0.04, 2.89], ["Al", -2.89, -0.04, -2.9], ["Al", 2.91, -0.03, 2.88], ["In", 0.03, 2.89, -2.9], ["Al", -2.89, 2.9, 0.04], ["Al", 2.9, 0.05, -2.91], ["Al", 2.9, 2.91, -0.05]], "0": [["As", 1.52, 1.36, 1.29], ["As", -1.52, 1.36, -1.3], ["As", 1.55, -1.28, -1.35], ["As", -1.56, -1.28, 1.35], ["In", 0.02, -2.79, 2.82], ["In", -0.01, -2.79, -2.83], ["In", 0.02, 2.88, 2.83], ["In", -0.02, 2.88, -2.84], ["Al", 2.93, -2.84, 0.0], ["Al", -2.93, -2.84, 0.0], ["Al", -2.92, 0.02, -2.87], ["Al", 2.92, 0.02, 2.86], ["Al", -2.94, 0.06, 2.9], ["Al", -2.91, 2.93, 0.03], ["Al", 2.94, 0.06, -2.91], ["Al", 2.92, 2.93, -0.04]], "-1, not settled": [["As", 1.53, -1.28, -1.4], ["As", -1.53, -1.28, 1.4], ["As", 1.53, 1.28, 1.4], ["As", -1.53, 1.29, -1.4], ["In", 0.03, 2.83, 2.86], ["In", -0.02, 2.82, -2.87], ["In", -0.02, -2.83, 2.86], ["In", 0.03, -2.83, -2.86], ["Al", -2.88, -2.83, 0.01], ["Al", -2.87, 2.84, -0.01], ["Al", 2.88, 2.84, 0.01], ["Al", 2.89, -2.83, -0.01], ["Al", -2.92, 0.0, -2.93], ["Al", 2.93, 0.0, 2.94], ["Al", -2.94, -0.01, 2.93], ["Al", 2.95, -0.01, -2.93]], "-2": [["As", 1.52, -1.36, -1.37], ["As", -1.51, 1.37, -1.36], ["As", -1.51, -1.36, 1.37], ["As", 1.52, 1.37, 1.36], ["In", 0.05, 2.87, 2.85], ["In", -0.04, 2.87, -2.86], ["In", -0.06, -2.87, 2.87], ["In", 0.06, -2.87, -2.87], ["Al", -2.88, 0.05, -2.88], ["Al", -2.89, -0.03, 2.87], ["Al", 2.89, -0.03, -2.87], ["Al", 2.88, 0.05, 2.88], ["Al", -2.88, 2.9, -0.03], ["Al", -2.89, -2.88, 0.05], ["Al", 2.89, -2.88, -0.04], ["Al", 2.88, 2.9, 0.03]]}}}, "notes": {"on all the methods": ["Charges from +3 to −3 were calculated, in a supercell of 48 atoms whose images lie 10.0 Å apart. There, at one mean-value k-point, away from Γ, VASP relaxed 59 defect structures with PBEsol, and then, with r²SCAN, the best at each charge that the defect held. A relaxation stops, often at its first step in the second functional, once it is predicted to gain under 4 meV more in the first or 8 meV in the second (16 after its first step), and that gain is counted. One that runs out of steps may have up to 50 meV left. The size correction (after Kumagai and Oba) uses a static permittivity of 11.2. Of the structures in PBEsol, 28 began from random distortions, at charges of +2, +1, 0, −1 and −2. Where PBEsol left other forms near the best there, the lowest few were relaxed in r²SCAN too. That stage found no clearly lower state that is counted.", "Only the nearest neighbours are listed, so longer bonds may be left out.", "Every value leaves out spin–orbit coupling, which in r²SCAN narrows the host's gap by 0.10 eV (5%).", "The host was relaxed with its symmetry kept. On a coarser k-mesh that both codes took, VASP's gap with the supercell's PAW files differs from our DFT code's in HSE06 by +0.001 eV (+0.0%), and in DD-RSH-CAM by +0.015 eV (+0.7%).", "DD-RSH-CAM's share of exact exchange comes from the electronic permittivity in r²SCAN, and wasn't made self-consistent. Fitted to the screening in the random-phase approximation on r²SCAN's bands, its inverse range is 1.19 Å⁻¹.", "The search can still miss a lower structure. In 91 settled defects of a random sample, twelve further random starting structures at each charge that they held lowered the least energy at some Fermi level by over 0.1 eV in 11, in r²SCAN's first supercell. The median of those falls was 0.4 eV (17% of the gap), and the largest 1.9 eV. Counting unstable charges too, 27 of 424 states fell by over 0.1 eV. This record's values include no such further random structures.", "To scale any error here, 0.1 eV is 4.6% of this crystal's gap in HSE06. The tests and other runs of ours that the methods' notes cite mostly used earlier builds of the programs."], "on r²SCAN": ["Aligned by the mean electrostatic potential, HSE06's valence-band top lies 0.21 eV below r²SCAN's, and its conduction-band bottom 0.07 eV above r²SCAN's, whose gap is 1.87 eV with the supercell's settings. Unless it is said below, a deep level stays put while those edges move, so its depth changes by that edge's shift.", "With r²SCAN, VASP also relaxed the states that are stable or nearly so in a larger supercell, of 96 atoms whose images lie 14.2 Å apart, and corrected them likewise. That changed their energies by −0.25 eV at +2, −0.12 eV at +1, −0.05 eV at 0, 0.00 eV at −1 and −0.05 eV at −2. The results include those changes, while the structures and the relaxation that follows a capture are the first cell's. Any other charge takes the change of the nearest one that was repeated. Counting from the valence-band top, the first cell alone gave (+1/0) at 0.76 eV; (0/−1) at 1.47 eV; (−1/−2) at 1.98 eV.", "At a charge of −1, with two unpaired electrons and 86% of the atoms' spin on one Ru, it has 4 As at 2.44 Å, where Al had 4 As at 2.47 Å. At a charge of −2, with three unpaired electrons and 85% of the atoms' spin on one Ru, it has 4 As at 2.45 Å, where Al had 4 As at 2.47 Å. At a charge of 0, with one unpaired electron and 85% of the atoms' spin on one Ru, it has 4 As at 2.42 Å, where Al had 4 As at 2.47 Å. At a charge of +1, it has 4 As at 2.39 Å, where Al had 4 As at 2.47 Å.", "These energies put the crystal 11 meV per atom above its competing phases of other formulas, which is within the functional's error, so it is taken as level with them, which narrows the chemical potentials' range or fixes them.", "At a charge of +1 the defect can capture an electron from the conduction-band bottom, which frees 1.32 eV. The atoms then move, by 2.6 amu^½ Å in mass-weighted distance, and give 0.16 eV to phonons, so the emission peaks at 1.15 eV. Of that relaxation, 0.04 eV is the correction for the cell's size, mostly for the ions' polarisation beyond it. The motion and its forces are only those within the cell. By the forces that set off that motion, the phonons' mean energy is 28 meV, and so the Huang–Rhys factor is 5.8. That makes the band 0.16 eV wide at half its height in the cold, and 0.23 eV at 300 K. The two states' parabolas cross 2.0 eV up, which is the classical barrier to capture without light. Any error in HSE06's gap passes into these energies. Stiff modes rule the phonons' mean energy, so the Huang–Rhys factor is a lower bound. This isn't the light of a transition within Ru's own d or f shells, which wasn't calculated. In our tests of an earlier version of this method in GaN, emission peaks were 0.15 to 0.9 eV too low, or 4 to 26% of its gap.", "Where Ru has a partly filled d or f shell, its levels are less sure, since r²SCAN misplaces such a shell. The spin isn't settled, since in the first supercell, with no unpaired electrons the charge of −1 lies only about 0.12 eV higher than with two. That near the conduction-band bottom, and at so high a charge, (−1/−2) may not lie in the gap at all, given the error of the correction for the cell's size.", "The chemical potentials rest on energies at 0 K in r²SCAN, by our DFT code, of the elements, the host and any competing phases, each relaxed within its symmetry and searched for lower magnetic states in small cells. Those phases were picked from lists of known and predicted crystals by earlier calculations and learned potentials' estimates, so one may have been missed. Unmeasured cells that seem to be only the host with a little of the guest weren't counted."], "on HSE06": ["Our DFT code then relaxed the perfect cell and ten of the defect's structures in HSE06, on the same lattice. The perfect cell's atoms moved by up to 0.01 Å, which gained 0.00 eV, and the defect's structures were given the same moves beforehand. The valence-band top and the gap of 2.15 eV are HSE06's by our DFT code for the crystal's own cell, whose atoms were relaxed likewise, but on a k-mesh and with its symmetry kept. That hardly changed the gap.", "At each structure's end our DFT code searched for a lower electronic state, with the net spin free. The atoms were held in that search, so it can miss a state that is lower only once they have moved. For the states that count it found none more than 0.03 eV lower.", "With r²SCAN, VASP also relaxed the states that are stable or nearly so in a larger supercell, of 96 atoms whose images lie 14.2 Å apart, and corrected them likewise. That changed their energies by −0.25 eV at +2, −0.12 eV at +1, −0.05 eV at 0, 0.00 eV at −1 and −0.05 eV at −2. HSE06 wasn't run in that cell, and its energies at those charges are given the same changes. Any other charge takes the change of the nearest one that was repeated.", "As the Fermi level rises through the gap, the defect's charge goes from +1 to 0, then −1, then −2. (+1/0) lies 0.69 eV above the valence-band top and 1.46 eV below the conduction-band bottom. (0/−1) lies 1.40 eV above the valence-band top and 0.75 eV below the conduction-band bottom. (−1/−2) lies 1.86 eV above the valence-band top and 0.29 eV below the conduction-band bottom.", "Counting from the valence-band top, the study from r²SCAN's energies, in the same gap, has (+1/0) at 0.83 eV; (0/−1) at 1.52 eV; (−1/−2) at 1.93 eV.", "At a charge of −1, with two unpaired electrons and 68% of the atoms' spin on one Ru, it has 4 As at 2.44 Å, where Al had 4 As at 2.47 Å. At a charge of 0, with one unpaired electron and 70% of the atoms' spin on one Ru, it has 4 As at 2.41 Å, where Al had 4 As at 2.47 Å. At a charge of −2, with three unpaired electrons and 66% of the atoms' spin on one Ru, it has 4 As at 2.47 Å, where Al had 4 As at 2.47 Å. At a charge of +1, it has 4 As at 2.38 Å, where Al had 4 As at 2.47 Å.", "The defect's own relaxation in HSE06 gained 0.02 eV at +3, 0.01 eV at +2, 0.01 eV at +1, 0.01 eV at 0, 0.01 eV at −1, 0.01 eV at −2 and 0.01 eV at −3.", "At a charge of −1 the defect can capture a hole from the valence-band top, which frees 1.40 eV. The atoms then move, by 2.7 amu^½ Å in mass-weighted distance, and give 0.20 eV to phonons, so the emission peaks at 1.20 eV. Of that relaxation, 0.04 eV is the correction for the cell's size, mostly for the ions' polarisation beyond it. The motion and its forces are only those within the cell. By the forces that set off that motion, the phonons' mean energy is 27 meV, and so the Huang–Rhys factor is 7.5. That makes the band 0.17 eV wide at half its height in the cold, and 0.25 eV at 300 K. The two states' parabolas cross 1.8 eV up, which is the classical barrier to capture without light. Any error in HSE06's gap passes into these energies. Stiff modes rule the phonons' mean energy, so the Huang–Rhys factor is a lower bound. This isn't the light of a transition within Ru's own d or f shells, which wasn't calculated. This hybrid's light, as it's calculated here, wasn't checked against measurement.", "Where Ru has a partly filled d or f shell, its levels are less sure, since its starting structures and spins come from semilocal functionals, and a hybrid too can misplace such a shell. That near the conduction-band bottom, and at so high a charge, (−1/−2) may not lie in the gap at all, given the error of the correction for the cell's size."], "on DD-RSH-CAM": ["Our DFT code then relaxed the perfect cell and ten of the defect's structures in DD-RSH-CAM, on the same lattice. The perfect cell's atoms hardly moved. The valence-band top and the gap of 2.26 eV are DD-RSH-CAM's by our DFT code for the crystal's own cell, whose atoms were relaxed likewise, but on a k-mesh and with its symmetry kept. That hardly changed the gap. DD-RSH-CAM's share of exact exchange falls from 100% at short range to 11% at long range, which is the inverse of the crystal's electronic permittivity, and is half way between at 0.4 Å.", "At each structure's end our DFT code searched for a lower electronic state, with the net spin free. The atoms were held in that search, so it can miss a state that is lower only once they have moved. For the states that count it found none more than 0.03 eV lower.", "With r²SCAN, VASP also relaxed the states that are stable or nearly so in a larger supercell, of 96 atoms whose images lie 14.2 Å apart, and corrected them likewise. That changed their energies by −0.25 eV at +2, −0.12 eV at +1, −0.05 eV at 0, 0.00 eV at −1 and −0.05 eV at −2. DD-RSH-CAM wasn't run in that cell, and its energies at those charges are given the same changes. Any other charge takes the change of the nearest one that was repeated.", "As the Fermi level rises through the gap, the defect's charge goes from +1 to 0, then −1, then −2. (+1/0) lies 0.66 eV above the valence-band top and 1.60 eV below the conduction-band bottom. (0/−1) lies 1.35 eV above the valence-band top and 0.91 eV below the conduction-band bottom. (−1/−2) lies 1.80 eV above the valence-band top and 0.45 eV below the conduction-band bottom.", "Counting from the valence-band top, the study from r²SCAN's energies, in HSE06's gap of 2.2 eV, has (+1/0) at 0.83 eV; (0/−1) at 1.52 eV; (−1/−2) at 1.93 eV. That puts (+1/0) 1.32 eV, (0/−1) 0.64 eV and (−1/−2) 0.22 eV below HSE06's conduction-band bottom.", "At a charge of −1, with two unpaired electrons and 77% of the atoms' spin on one Ru, it has 4 As at 2.45 Å, where Al had 4 As at 2.47 Å. At a charge of 0, with one unpaired electron and 83% of the atoms' spin on one Ru, it has 4 As at 2.42 Å, where Al had 4 As at 2.47 Å. At a charge of −2, with three unpaired electrons and 73% of the atoms' spin on one Ru, it has 4 As at 2.48 Å, where Al had 4 As at 2.47 Å. At a charge of +1, it has 4 As at 2.38 Å, where Al had 4 As at 2.47 Å.", "In DD-RSH-CAM some of the charge is in a band at a charge of −3, so that state is left out.", "The defect's own relaxation in DD-RSH-CAM gained 0.02 eV at +3, 0.01 eV at +2, 0.01 eV at +1, 0.01 eV at 0, 0.01 eV at −1 and 0.03 eV at −2.", "At a charge of −1 the defect can capture a hole from the valence-band top, which frees 1.35 eV. The atoms then move, by 2.9 amu^½ Å in mass-weighted distance, and give 0.22 eV to phonons, so the emission peaks at 1.13 eV. Of that relaxation, 0.04 eV is the correction for the cell's size, mostly for the ions' polarisation beyond it. The motion and its forces are only those within the cell. By the forces that set off that motion, the phonons' mean energy is 26 meV, and so the Huang–Rhys factor is 8.6. That makes the band 0.18 eV wide at half its height in the cold, and 0.26 eV at 300 K. The two states' parabolas cross 1.4 eV up, which is the classical barrier to capture without light. Any error in DD-RSH-CAM's gap passes into these energies. Stiff modes rule the phonons' mean energy, so the Huang–Rhys factor is a lower bound. This isn't the light of a transition within Ru's own d or f shells, which wasn't calculated. This hybrid's light, as it's calculated here, wasn't checked against measurement.", "Where Ru has a partly filled d or f shell, its levels are less sure, since its starting structures and spins come from semilocal functionals, and a hybrid too can misplace such a shell."]}, "run_times": ["HSE06 single point, with a search for lower states, in our DFT code, 2 runs (48 atoms): 190 to 276 s each on 8 vCPUs (AMD EPYC, Intel Xeon).", "HSE06 relaxation, with a search for lower states, in our DFT code, 11 runs (48 atoms): 118 to 1,010 s each on 8 vCPUs (AMD EPYC, Intel Xeon).", "HSE06 band edges of the host in our DFT code, 2 runs (8 atoms): 23 to 24 s each on 16 vCPUs (Intel Xeon).", "HSE06 relaxation of the host's own cell in our DFT code (8 atoms): 13 s on 8 vCPUs (AMD EPYC).", "DD-RSH-CAM single point, with a search for lower states, in our DFT code, 2 runs (48 atoms): 340 to 425 s each on 8 vCPUs (Intel Xeon).", "DD-RSH-CAM relaxation, with a search for lower states, in our DFT code, 11 runs (48 atoms): 200 to 1,381 s each on 8 vCPUs (AMD EPYC, Intel Xeon).", "DD-RSH-CAM band edges of the host in our DFT code, 2 runs (8 atoms): 14 to 15 s each on 16 vCPUs (AMD EPYC).", "DD-RSH-CAM relaxation of the host's own cell in our DFT code (8 atoms): 19 s on 8 vCPUs (AMD EPYC).", "HSE06 single point of a reference in our DFT code, 2 runs (1 to 2 atoms): 7 to 35 s each on 8 vCPUs (AMD EPYC).", "r²SCAN single point, with a search for lower states, in our DFT code, 5 runs (48 atoms): 49 to 105 s each on 8 vCPUs (AMD EPYC, Intel Xeon).", "r²SCAN single point of a reference in our DFT code, 2 runs (1 to 2 atoms): 3 to 6 s each on 8 vCPUs (AMD EPYC).", "G₀W₀ of the host in our DFT code (8 atoms): 15 s on 16 vCPUs (AMD EPYC).", "G₀W₀ of a doped supercell in our DFT code (48 atoms): 46 s on 16 vCPUs (AMD EPYC)."]}